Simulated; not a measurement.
{"formula": "Tm2Fe12P7", "space_group": "P-6", "property": "orbital make-up of the electronic states", "method": {"name": "r²SCAN, with Löwdin's projections of the states", "program": "our DFT code", "known_error": "In our tests on 61 crystals, our DFT code and VASP agreed within 0.05 eV on a centre and 1 point on a share nine times in ten, but another choice of orbitals often changes a share by 10 to 60% of itself, and typically moves a centre by 0.1 eV, or by 0.3 for an early metal's d and 0.7 for a metal's p."}, "notes": ["Our DFT code projects the states on free atoms' orbitals, made orthogonal by Löwdin's method, and our own script averages over energy, so counts and shares are approximate.", "A shell's centre is the mean energy of the middle 80% of its filled states, over all its element's atoms, and its marks are the means around their 10% and 90% points. Its count includes its share of the bonds, so a formally empty shell has one too.", "Energies are from the Fermi level, and states are counted down to −12 eV, or −17 for Tm 5d and P 3p. A shell may have gaps between its marks, so its centre is a mean and needn't be a level. Weight in a distant band can pull a mark far out, and the centre too.", "Densities of states are of both spins, and are converged to about 5%, except beside narrow peaks and in dips. Those at the Fermi level are averaged over about 0.1 eV, so beside a steep edge they take in its tail.", "The rest of the states lies in shells that aren't named, such as most elements' outer s, or in no orbital, as between the atoms. Most metals' empty p shells aren't projected on, so their neighbours' counts and shares take in part of that weight.", "The d shell of Tm is wide enough to take in part of the neighbours' states, so its weight in the filled states and at the Fermi level can be too high.", "The remaining notes are on the crystal's structure and ground state.", "Tm is calculated as trivalent, with its 4f electrons held in the core, so their moment and levels are left out. Its PAW file is pslibrary's, regenerated with an added f projector that was set by agreement with VASP.", "r²SCAN puts the magnetic metals Cr, Fe and Co too low in energy beside many of their compounds, so one that has been made can seem unstable, most of all where that element is among its competing phases.", "r²SCAN can give a metal moments that are too large, or that the real one lacks, and can choose the wrong order."], "caution": "The crystal's structure or ground state is in some doubt; see the notes after the results.", "values": {"filled_shells": {"Tm 5d": {"electrons_per_atom": 2.5, "centre_eV": null, "lower_mark_eV": null, "upper_mark_eV": -0.7}, "Fe 3d": {"electrons_per_atom": 6.8, "centre_eV": -2.68, "lower_mark_eV": -5.3, "upper_mark_eV": -0.7}, "P 3p": {"electrons_per_atom": 3.8, "centre_eV": -5.4, "lower_mark_eV": -7.3, "upper_mark_eV": -2.4}}, "states_at_the_fermi_level_per_eV_per_atom": 0.52, "mean_states_per_eV_per_atom_in_ranges_from_the_fermi_level": {"−1.5 to 0 eV": 0.74, "−0.3 to 0 eV": 0.55, "0 to 0.3 eV": 0.6, "0 to 1.5 eV": 0.78}, "shares_at_the_fermi_level_percent": {"Fe 3d": 83, "P 3p": 6, "Tm 5d": 5, "the rest": 6}, "states_at_the_fermi_level_per_eV_per_atom_of_its_element": {"Tm 5d": 0.27, "Fe 3d": 0.76, "P 3p": 0.1}}, "structure": {"cell": {"a": 9.205, "c": 3.536}, "sites": [["Tm", "1a", 0, 0, 0], ["Tm", "1d", "1/3", "2/3", 0.5], ["Fe", "3j", 0.0961, 0.3834, 0], ["Fe", "3j", 0.3942, 0.2222, 0], ["Fe", "3k", 0.0581, 0.7697, 0.5], ["Fe", "3k", 0.5406, 0.1153, 0.5], ["P", "1e", "2/3", "1/3", 0], ["P", "3j", 0.0766, 0.6202, 0], ["P", "3k", 0.2621, 0.055, 0.5]], "relaxed_in": "r²SCAN", "starting_structure": "a calculated one from the Materials Project"}, "ground_state": {"method": "r²SCAN", "program": "our DFT code", "energy_above_hull_meV_per_atom": 25, "magnetic_order_without_4f_moments": "antiferromagnetic", "kind_of_order_is_decided_in_this_method": false}, "notes_on_the_results": {"notes": ["Part of Tm 5d lies far down, among the s bands, which pull its lower mark down to −10.4 eV, and can pull its centre too, which comes out at −3.76 eV, so neither is given as a value.", "Within 1.5 eV of the Fermi level the density of states, per eV and atom and averaged over about 0.1 eV, is highest (1.03) at the lower end of that range. Within 1.5 eV of the Fermi level it is lowest (0.52) at −0.05 eV.", "The remaining notes are on the crystal's structure and ground state.", "The magnetic order is undecided, since the lowest states are too close to rank with confidence.", "In its magnetic order, a distortion strains the crystal by up to 0.4% and shifts atoms by up to 0.05 Å, which is averaged out in the structure that is given."]}, "run_times": {"this_property": ["Our DFT code, r²SCAN single point with density of states (42 atoms, 120 k-points, 665-point k-mesh for the density of states, spin-polarised): 18 min on 16 vCPUs (AMD EPYC)."]}}